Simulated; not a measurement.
{"formula": "TiP4", "space_group": "C2/c", "property": "magnetic ordering temperature, exchange couplings and magnons", "method": {"name": "r²SCAN linear response, with a classical Monte Carlo", "program": "The DFT code and UppASD 6.0.2"}, "notes": ["The spins are turned slightly, with all the electrons free to relax, and the energy is mapped on E = −Σ J e·e over pairs of unit vectors, so a positive J favours parallel spins.", "The model leaves out anisotropy, which can hold a collinear order against a small gain.", "The Curie–Weiss temperature is much rougher than an ordering temperature, and can have the wrong sign where couplings compete.", "A coupling's neighbours are the number of such pairs that an atom of its first site has, on average.", "The remaining notes are on the crystal's structure and ground state.", "r²SCAN can give a metal moments that are too large, or that the real one lacks, and can choose the wrong order."], "caution": "Some of these results are doubtful; see the notes after them.", "values": {"neel_temperature_K": null, "mean_field_temperature_K": null, "curie_weiss_temperature_K": -154, "model_keeps_the_order": false, "magnon_bandwidth_meV": null, "mean_spins_with_what_they_induce_μB": {"Ti": 0.94}, "chief_couplings": [{"pair": "Ti–Ti", "distance_Å": 3.39, "neighbours": 1, "spins": "opposed", "J_meV": 12.3}, {"pair": "Ti–Ti", "distance_Å": 3.39, "neighbours": 1, "spins": "parallel", "J_meV": 1.4}, {"pair": "Ti–Ti", "distance_Å": 5.29, "neighbours": 1, "spins": "parallel", "J_meV": -3.9}, {"pair": "Ti–Ti", "distance_Å": 5.29, "neighbours": 1, "spins": "opposed", "J_meV": -2.4}, {"pair": "Ti–Ti", "distance_Å": 5.36, "neighbours": 2, "spins": "parallel", "J_meV": -3.2}, {"pair": "Ti–Ti", "distance_Å": 6.12, "neighbours": 2, "spins": "opposed", "J_meV": -12.6}, {"pair": "Ti–Ti", "distance_Å": 6.3, "neighbours": 2, "spins": "opposed", "J_meV": -3.7}, {"pair": "Ti–Ti", "distance_Å": 6.3, "neighbours": 2, "spins": "opposed", "J_meV": -2.5}, {"pair": "Ti–Ti", "distance_Å": 9.29, "neighbours": 1, "spins": "opposed", "J_meV": 3.2}, {"pair": "Ti–Ti", "distance_Å": 9.29, "neighbours": 1, "spins": "parallel", "J_meV": -0.7}, {"pair": "Ti–Ti", "distance_Å": 9.46, "neighbours": 4, "spins": "parallel", "J_meV": -2.3}]}, "structure": {"cell": {"a": 5.361, "b": 11.403, "c": 6.118, "beta": 112}, "sites": [["Ti", "4e", 0, 0.0641, 0.25], ["P", "8f", 0.2211, 0.2715, 0.8135], ["P", "8f", 0.2205, 0.4068, 0.3182]], "relaxed_in": "r²SCAN", "starting_structure": "a calculated one from the Alexandria database"}, "ground_state": {"method": "r²SCAN", "program": "dft", "energy_above_hull_meV_per_atom": null, "magnetic_order": "antiferromagnetic"}, "notes_on_the_results": {"notes": ["In this calculation it is a metal.", "All of one atom's couplings add up to: Ti +15.0 meV. In such a sum each counts as positive where it favours this order. The model fades them out between 12 and 24 Å, and each sum is of the faded ones, though the chief couplings are given whole. Couplings that aren't listed change these sums markedly. Pairs that the crystal's symmetry relates have different couplings in this order, which no Heisenberg model on a rigid lattice would give. One cause may be that the order strains the cell, so that the pairs' lengths differ from those listed by up to 0.03 Å. The couplings are therefore averaged, and then add up to: Ti +21.6 meV. In the model, parallel spins lie 31 meV per spin above this order, with the structure held.", "Cooled in UppASD, the model ends in a spiral or canted state, 13 meV per spin below this order. That gain is 54.8% of the cooled state's energy. In that state the Ti–Ti pairs at 6.12 Å that are opposed in this order have a mean cosine of −0.59, and the Ti–Ti pairs at 9.46 Å that are parallel in this order have a mean cosine of −0.31. That is for the averaged couplings. With those that were calculated, a small turn lowers this order's energy markedly, so a canted state or another order may lie lower.", "In a classical Monte Carlo (UppASD) the cooled state orders at 127 K, against 183 K in mean field. Since that state isn't the collinear order that was calculated, neither of its temperatures is given as a value. Couplings from small turns may not hold so far from the calculated order, so they suggest only that turning some spins would lower it. Moments this small change their size as they turn, which the model leaves out, so the temperatures may be wrong by a factor of two or more.", "The response is on a k-mesh of 288 points, with a smearing of 0.1 eV.", "A metal's distant couplings converge slowly. In our test on 142 metals of up to 16 atoms, by the force theorem, a k-mesh 1.5 times as fine, with the couplings faded out by 36 Å, changed the mean-field temperature by a median 1%. It changed those stiffnesses and magnon speeds that we would give as values by a median 3%, and one in ten by over 14%, and it reversed the order's stability against small turns in 9 of the metals.", "The remaining notes are on the crystal's structure and ground state.", "The energy above the hull isn't given, since it didn't pass our checks.", "In its magnetic order, a distortion strains the crystal by up to 0.4% and shifts atoms by up to 0.01 Å, which is averaged out in the structure that is given."]}, "run_times": {"this_property": ["r²SCAN single point (20 atoms, 45 k-points, spin-polarised, light settings): 8 s on 16 vCPUs (AMD EPYC).", "r²SCAN single point with exchange couplings (20 atoms, 288 k-points, spin-polarised): 19 min on 16 vCPUs (Intel Xeon).", "UppASD, classical Heisenberg Monte Carlo temperature scan with the model's ground state (4 spins and 1,344 couplings per cell, supercells of some thousands of spins): 8.3 min on 2 vCPUs (Intel Xeon).", "Together these used 5.4 vCPU-hours."]}}